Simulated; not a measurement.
{"formula": "Sn4OSe3", "space_group": "Pmn2_1", "property": "Bader charges", "method": {"name": "r²SCAN+rVV10, with Bader's analysis of the density", "program": "our DFT code", "known_error": "In our tests on over 100 crystals, our DFT code's and VASP's mean charges of an element differed by 0.01 e in the median, and by about 0.3 e at most, in perchlorates, where our DFT code's match a calculation with all the electrons."}, "notes": ["Sites are numbered by element in the order of the structure's list, and are given only where an element's atoms differ by 0.05 e or more.", "A Bader charge is not an oxidation state: in a salt it's usually smaller, and in an alloy it also counts how the atoms share the space.", "Our own script averages the atoms' charges, and gives any maximum of the density on a bond between two like atoms of a non-metal or metalloid to those atoms.", "The values leave out spin–orbit coupling."], "caution": "The crystal's structure or ground state is in some doubt; see the notes after the results.", "structure": {"cell": {"a": 10.146, "b": 7.063, "c": 6.082}, "sites": [["Sn", "2a", 0, 0.1017, 0], ["Sn", "2a", 0, 0.7349, 0.4589], ["Sn", "4b", 0.1815, 0.7116, 0.9582], ["O", "2a", 0, 0.6506, 0.7902], ["Se", "2a", 0, 0.105, 0.5574], ["Se", "4b", 0.2151, 0.3353, 0.0432]], "relaxed_in": "r²SCAN+rVV10", "starting_structure": "a calculated one from the Alexandria database"}, "values": {"mean_charges_e": {"Sn": 0.98, "O": -1.31, "Se": -0.87}, "charges_of_unlike_sites_e": {"Sn1": 0.82, "Sn2": 1.03, "Sn3": 1.04}, "mean_basin_volumes_Å3": {"Sn": 25.5, "O": 15.1, "Se": 33.6}}, "ground_state": {"method": "r²SCAN+rVV10", "program": "our DFT code", "energy_above_hull_meV_per_atom": 124, "magnetic_order": "none"}, "notes_on_the_results": {"notes": ["The remaining notes are on the crystal's structure and ground state.", "At its size, the gap in r²SCAN+rVV10 is typically 20 to 40% too narrow, by our tests, and can be under half the real one."]}, "run_times": {"this_property": ["Our DFT code, r²SCAN+rVV10 single point with Bader charges (16 atoms, 90 k-points): 25 s on 16 vCPUs (AMD EPYC)."]}}